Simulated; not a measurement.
{"formula": "Ba2Ga2Sn", "space_group": "C2/m", "property": "electric field gradients and quadrupole couplings", "method": {"name": "r²SCAN", "program": "dft", "known_error": "These runs use the DFT code's usual PAW data, as the ground state did."}, "notes": ["The gradients are for atoms at rest. Vzz is the tensor's principal value of largest size. A coupling is the size of eQVzz/h, for the isotope's tabulated quadrupole moment Q (Stone, IAEA, INDC(NDS)-0833, 2021). A site's number counts its element's sites in the structure's order.", "Spin–orbit coupling is left out, which can move the gradients at and beside Sn. In our tests it moved some heavy elements' by next to nothing, and Bi's in Bi₂Se₃ by over half.", "The gradients are those of the magnetic state, whose order, uneven filling of the orbitals or slight distortion can give a site a gradient or an asymmetry that the structure's symmetry forbids. Where it makes a site's atoms differ, the largest is given. An NQR line leaves out the hyperfine field of that order, which would split it."], "caution": "Some of these results are doubtful; see the notes after them.", "structure": {"cell": {"a": 13.044, "b": 4.634, "c": 12.109, "beta": 113.38}, "sites": [["Ba", "4i", 0.1074, 0, 0.402], ["Ba", "4i", 0.2856, 0, 0.852], ["Ga", "4i", 0.0133, 0, 0.9063], ["Ga", "4i", 0.3939, 0, 0.3917], ["Sn", "4i", 0.4339, 0, 0.1802]], "relaxed_in": "r²SCAN", "starting_structure": "a calculated one from the Alexandria database"}, "values": {"sites": {"Ba1": {"Vzz_1e21_V_per_m2": -5.78, "asymmetry": 0.2, "isotope": "137Ba", "quadrupole_coupling_size_MHz": 33.0, "highest_NQR_line_MHz": 16.6}, "Ba2": {"Vzz_1e21_V_per_m2": 4.05, "asymmetry": 0.19, "isotope": "137Ba", "quadrupole_coupling_size_MHz": 23.1, "highest_NQR_line_MHz": 11.6}, "Ga1": {"Vzz_1e21_V_per_m2": -4.35, "asymmetry": 0.08, "Vzz_axis": "towards a neighbouring Ga", "isotope": "69Ga", "quadrupole_coupling_size_MHz": 18.0, "highest_NQR_line_MHz": 9.0}, "Ga2": {"Vzz_1e21_V_per_m2": -3.92, "asymmetry": 0.71, "Vzz_axis": "at 64° to its shortest bond (to Sn)", "isotope": "69Ga", "quadrupole_coupling_size_MHz": 16.2, "highest_NQR_line_MHz": 8.76}, "Sn": {"Vzz_1e21_V_per_m2": -13.7, "asymmetry": 0.09}}}, "ground_state": {"method": "r²SCAN", "program": "dft", "energy_above_hull_meV_per_atom": 103, "magnetic_order": "antiferromagnetic"}, "notes_on_the_results": {"notes": ["At Ba1, Ba2 and Sn, a coarser mesh of k-points may change the gradient by up to a quarter, or by 0.04 × 10²¹ V/m² where it is small.", "The remaining notes are on the crystal's structure and ground state.", "Only some starts reach its moments, and DFT often gives such a metal moments that the real one lacks, so this one's may not be real."]}, "run_times": {"this_property": ["r²SCAN single point with electric field gradients (20 atoms, 315 k-points, spin-polarised): 6.3 min on 16 vCPUs (Intel Xeon).", "r²SCAN single point with electric field gradients on a coarser k-mesh as a check (20 atoms, 144 k-points, spin-polarised): 83 s on 16 vCPUs (Intel Xeon).", "Together these used 2.1 vCPU-hours."]}}